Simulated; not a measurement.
{"material": "monolayer GaSe on Mo(110)", "family": "contacts to monolayer semiconductors", "design": {"channel": "GaSe", "contact": "Mo", "face": null}, "system": "monolayer GaSe on Mo(110)", "channel": "GaSe", "contact": "Mo", "contact_structure": "bcc", "contact_face": "(110)", "method": "One unstrained sheet on a slab of the contact, relaxed in r²SCAN+rVV10 by our DFT code, with 0.1 eV of Gaussian smearing, from a structure that the learned potential PET-MAD had chosen and relaxed. The free sheet's HSE06 band edges, with spin–orbit shifts from r²SCAN in VASP, are placed by the electrostatic potential at the sheet's innermost atoms. The values are the cells' weighted mean.", "check_against_measurements": {"summary": "Against published spectra of 18 monolayers on clean conductors (such as those of Bruix et al.), hole barriers were 0.20 eV off (root mean square, and 0.64 at worst), and the change from one channel to another 0.13 eV off, while three monolayer transistors' electron barriers (Xing et al. and Liu et al.) were 0.16 to 0.63 eV under the calculated ones. The change from one contact to another is much less sure: in those spectra it was 0.23 eV off, no better than predicting no change (0.20), and in devices, mostly of thicker flakes that were calculated as one sheet, it was 0.34 eV off against 0.42, a gain that rests on one laboratory's series, with only 5 of 14 large calculated changes measured at half their size or more. One more measured contact gave no result, as its relaxation didn't settle. A later comparison, with one spectrum each of MoSSe, WSSe, PtTe₂, phosphorene, arsenene and PbI₂ (such as that of Sakano et al.), was worse: their hole barriers were 0.38 eV off (0.73 for phosphorene), and a change of channel 0.41 eV, against 0.73 for predicting none. Beyond those, only the dichalcogenides of Mo and W, PtSe₂, InSe and GaSe were compared. The other properties, the metallic compounds and most of the other contacts weren't.", "properties": {"electron barrier": {"bar": "missed, with an error of 0.23 eV in a change of contact in spectra, against 0.20 for predicting no change, though it met the bar in devices and, over all the spectra, for a change of channel", "least_change_taken_as_resolved": "0.45 eV"}, "hole barrier": {"bar": "missed, with an error of 0.23 eV in a change of contact in spectra, against 0.20 for predicting no change, though it met the bar in devices and, over all the spectra, for a change of channel", "least_change_taken_as_resolved": "0.45 eV"}}, "failed": {"a barrier's change between two contacts, against spectra": "an error in a change of 0.23 eV, against a bar of 0.40 and 0.20 for predicting no change, though it beat that against devices"}}, "limits": "This is an ideal, clean and static contact to an undoped sheet, unlike a metal that is evaporated straight onto one. The free sheet's edges are moved rigidly, which leaves out the contact's screening of the gap and the mixing of their states. Barriers read from transistors can be far lower. Only pure Fe, Co and Ni have spin, and no charge density wave is looked for, though a contact's free top layer can relax into one. The sheet can shift one thin slab's work function by up to about 0.3 eV.", "caution": "Some of these results are doubtful; see the notes after them.", "definitions": "The electron barrier is the sheet's conduction edge less the Fermi level, and the hole barrier the Fermi level less its valence edge. The spacing is between the two facing planes of atoms. The work of separation parts the two without letting either relax.", "free_sheet": {"structure": "GaSe type", "lattice_A": [3.75, 3.75], "ionisation_energy_eV": 6.312, "electron_affinity_eV": 3.324}, "values": {"electron_barrier_eV": 0.974, "hole_barrier_eV": 2.014, "work_function_of_slab_underside_eV": 4.651, "vacuum_level_change_on_adding_sheet_eV": -0.319, "rigid_work_of_separation_J_per_m2": 1.333, "spacing_between_outer_planes_A": 2.401}, "cells": [{"contact_thickness": "4 planes", "contact_strains": [0.0331, -0.0159], "area_A2": 85.26, "weight": 0.5, "values": {"electron_barrier_eV": 0.998, "hole_barrier_eV": 1.99, "work_function_of_slab_underside_eV": 4.63, "vacuum_level_change_on_adding_sheet_eV": -0.275, "rigid_work_of_separation_J_per_m2": 1.382, "spacing_between_outer_planes_A": 2.395}, "largest_force_eV_per_A": 0.021, "structure_from_learned_potential": {"cell_A": [[-0.0, 6.496, 0.0], [-13.126, -3.248, 0.0], [0.0, 0.0, 28.012]], "symbols": ["Ga", "Ga", "Se", "Se", "Ga", "Ga", "Se", "Se", "Ga", "Ga", "Se", "Se", "Ga", "Ga", "Se", "Se", "Ga", "Ga", "Se", "Se", "Ga", "Ga", "Se", "Se", "Ga", "Ga", "Se", "Se", "Mo", "Mo", "Mo", "Mo", "Mo", "Mo", "Mo", "Mo", "Mo", "Mo", "Mo", "Mo", "Mo", "Mo", "Mo", "Mo", "Mo", "Mo", "Mo", "Mo", "Mo", "Mo", "Mo", "Mo", "Mo", "Mo", "Mo", "Mo", "Mo", "Mo", "Mo", "Mo", "Mo", "Mo", "Mo", "Mo", "Mo", "Mo", "Mo", "Mo", "Mo", "Mo", "Mo", "Mo", "Mo", "Mo", "Mo", "Mo"], "positions_A": [[-13.488, 4.3, 19.73], [-13.424, 4.111, 17.214], [-13.474, 6.525, 20.819], [-13.405, 6.424, 16.155], [-9.78, 4.336, 19.791], [-9.751, 4.305, 17.294], [-9.728, 6.52, 20.932], [-9.631, 6.463, 16.049], [-11.563, 7.644, 19.73], [-11.547, 7.65, 17.224], [-11.62, 9.757, 20.995], [-11.494, 9.731, 15.696], [-6.02, 4.398, 19.733], [-5.972, 4.395, 17.227], [-5.976, 6.503, 21.012], [-6.025, 6.47, 15.688], [-7.808, 7.578, 19.798], [-7.768, 7.538, 17.297], [-7.863, 9.768, 20.927], [-7.892, 9.704, 16.064], [-2.232, 4.409, 19.7], [-2.218, 4.395, 17.201], [-2.232, 6.513, 20.969], [-2.187, 6.491, 15.591], [-4.116, 7.547, 19.741], [-4.094, 7.319, 17.225], [-4.113, 9.775, 20.828], [-4.126, 9.646, 16.159], [-2.189, 4.885, 13.484], [-13.144, -0.003, 13.59], [-4.363, 3.241, 13.591], [-2.188, 1.672, 13.491], [-0.008, 0.0, 13.554], [-8.711, 3.244, 13.573], [-6.567, 1.648, 13.516], [-4.37, -0.002, 13.555], [-10.938, 1.674, 13.517], [-8.793, -0.004, 13.571], [-6.566, -1.58, 13.516], [-10.937, -1.601, 13.518], [-2.188, 0.0, 11.377], [-13.126, 1.624, 11.377], [-4.375, 4.872, 11.377], [-2.188, 3.248, 11.377], [0.0, 1.624, 11.377], [-8.751, -1.624, 11.377], [-6.563, 3.248, 11.377], [-4.375, 1.624, 11.377], [-10.938, 3.248, 11.377], [-8.751, 1.624, 11.377], [-6.563, 0.0, 11.377], [-10.938, 0.0, 11.377], [-2.188, 1.624, 9.129], [0.0, 6.496, 9.129], [-4.375, 0.0, 9.129], [-2.188, 4.872, 9.129], [0.0, 3.248, 9.129], [-8.751, 0.0, 9.129], [-6.563, 4.872, 9.129], [-4.375, 3.248, 9.129], [-10.938, -1.624, 9.129], [-8.751, 3.248, 9.129], [-6.563, 1.624, 9.129], [-10.938, 1.624, 9.129], [-2.188, 3.248, 7.0], [-13.126, -1.624, 7.0], [-4.375, 1.624, 7.0], [-2.188, 0.0, 7.0], [-13.126, 1.624, 7.0], [-8.751, 1.624, 7.0], [-6.563, 0.0, 7.0], [-4.375, 4.872, 7.0], [-10.938, 0.0, 7.0], [-8.751, -1.624, 7.0], [-6.563, 3.248, 7.0], [-10.938, 3.248, 7.0]]}, "structure_after_dft": {"cell_A": [[-0.0, 6.496, 0.0], [-13.126, -3.248, 0.0], [0.0, 0.0, 28.012]], "symbols": ["Ga", "Ga", "Se", "Se", "Ga", "Ga", "Se", "Se", "Ga", "Ga", "Se", "Se", "Ga", "Ga", "Se", "Se", "Ga", "Ga", "Se", "Se", "Ga", "Ga", "Se", "Se", "Ga", "Ga", "Se", "Se", "Mo", "Mo", "Mo", "Mo", "Mo", "Mo", "Mo", "Mo", "Mo", "Mo", "Mo", "Mo", "Mo", "Mo", "Mo", "Mo", "Mo", "Mo", "Mo", "Mo", "Mo", "Mo", "Mo", "Mo", "Mo", "Mo", "Mo", "Mo", "Mo", "Mo", "Mo", "Mo", "Mo", "Mo", "Mo", "Mo", "Mo", "Mo", "Mo", "Mo", "Mo", "Mo", "Mo", "Mo", "Mo", "Mo", "Mo", "Mo"], "positions_A": [[-13.481, 4.357, 19.697], [-13.433, 4.093, 17.234], [-13.466, 6.549, 20.821], [-13.42, 6.396, 16.139], [-9.758, 4.353, 19.767], [-9.743, 4.294, 17.311], [-9.715, 6.531, 20.896], [-9.656, 6.446, 16.066], [-11.561, 7.628, 19.704], [-11.573, 7.626, 17.232], [-11.618, 9.764, 20.911], [-11.479, 9.708, 15.722], [-5.998, 4.387, 19.708], [-5.962, 4.384, 17.232], [-5.949, 6.519, 20.922], [-6.07, 6.46, 15.696], [-7.806, 7.601, 19.773], [-7.789, 7.536, 17.317], [-7.851, 9.784, 20.894], [-7.883, 9.692, 16.075], [-2.22, 4.397, 19.67], [-2.224, 4.341, 17.2], [-2.22, 6.526, 20.883], [-2.194, 6.468, 15.636], [-4.091, 7.614, 19.7], [-4.113, 7.304, 17.24], [-4.096, 9.804, 20.832], [-4.128, 9.625, 16.142], [-2.188, 4.905, 13.49], [-13.124, -0.018, 13.544], [-4.377, 3.228, 13.544], [-2.188, 1.624, 13.493], [-0.011, -0.005, 13.557], [-8.73, 3.229, 13.562], [-6.564, 1.623, 13.511], [-4.365, -0.007, 13.556], [-10.934, 1.669, 13.521], [-8.77, -0.017, 13.561], [-6.566, -1.582, 13.516], [-10.94, -1.622, 13.513], [-2.188, 0.0, 11.372], [-13.126, 1.624, 11.372], [-4.375, 4.872, 11.372], [-2.188, 3.248, 11.372], [0.0, 1.624, 11.372], [-8.751, -1.624, 11.372], [-6.563, 3.248, 11.372], [-4.375, 1.624, 11.372], [-10.938, 3.248, 11.372], [-8.751, 1.624, 11.372], [-6.563, 0.0, 11.372], [-10.938, 0.0, 11.372], [-2.188, 1.624, 9.145], [0.0, 6.496, 9.145], [-4.375, 0.0, 9.145], [-2.188, 4.872, 9.145], [0.0, 3.248, 9.145], [-8.751, 0.0, 9.145], [-6.563, 4.872, 9.145], [-4.375, 3.248, 9.145], [-10.938, -1.624, 9.145], [-8.751, 3.248, 9.145], [-6.563, 1.624, 9.145], [-10.938, 1.624, 9.145], [-2.188, 3.248, 7.03], [-13.126, -1.624, 7.03], [-4.375, 1.624, 7.03], [-2.188, 0.0, 7.03], [-13.126, 1.624, 7.03], [-8.751, 1.624, 7.03], [-6.563, 0.0, 7.03], [-4.375, 4.872, 7.03], [-10.938, 0.0, 7.03], [-8.751, -1.624, 7.03], [-6.563, 3.248, 7.03], [-10.938, 3.248, 7.03]]}}, {"contact_thickness": "5 planes", "contact_strains": [0.0331, -0.0159], "area_A2": 85.26, "weight": 0.5, "values": {"electron_barrier_eV": 0.951, "hole_barrier_eV": 2.037, "work_function_of_slab_underside_eV": 4.672, "vacuum_level_change_on_adding_sheet_eV": -0.363, "rigid_work_of_separation_J_per_m2": 1.284, "spacing_between_outer_planes_A": 2.407}, "largest_force_eV_per_A": 0.016, "structure_from_learned_potential": {"cell_A": [[-0.0, 6.496, 0.0], [-13.126, -3.248, 0.0], [0.0, 0.0, 30.24]], "symbols": ["Ga", "Ga", "Se", "Se", "Ga", "Ga", "Se", "Se", "Ga", "Ga", "Se", "Se", "Ga", "Ga", "Se", "Se", "Ga", "Ga", "Se", "Se", "Ga", "Ga", "Se", "Se", "Ga", "Ga", "Se", "Se", "Mo", "Mo", "Mo", "Mo", "Mo", "Mo", "Mo", "Mo", "Mo", "Mo", "Mo", "Mo", "Mo", "Mo", "Mo", "Mo", "Mo", "Mo", "Mo", "Mo", "Mo", "Mo", "Mo", "Mo", "Mo", "Mo", "Mo", "Mo", "Mo", "Mo", "Mo", "Mo", "Mo", "Mo", "Mo", "Mo", "Mo", "Mo", "Mo", "Mo", "Mo", "Mo", "Mo", "Mo", "Mo", "Mo", "Mo", "Mo", "Mo", "Mo", "Mo", "Mo", "Mo", "Mo", "Mo", "Mo", "Mo", "Mo", "Mo", "Mo"], "positions_A": [[-11.284, 5.915, 21.964], [-11.232, 5.72, 19.448], [-11.273, 8.142, 23.046], [-11.214, 8.039, 18.388], [-7.58, 5.947, 22.022], [-7.56, 5.925, 19.524], [-7.526, 8.132, 23.159], [-7.436, 8.086, 18.284], [-9.361, 9.258, 21.956], [-9.358, 9.271, 19.451], [-9.418, 11.368, 23.227], [-9.301, 11.355, 17.921], [-3.823, 6.01, 21.961], [-3.781, 6.022, 19.456], [-3.774, 8.116, 23.24], [-3.83, 8.098, 17.922], [-5.607, 9.193, 22.027], [-5.575, 9.165, 19.528], [-5.663, 11.381, 23.159], [-5.698, 11.33, 18.292], [-0.031, 6.028, 21.924], [-0.019, 6.022, 19.426], [-0.032, 8.128, 23.199], [-0.002, 8.118, 17.818], [-1.914, 9.163, 21.973], [-1.902, 8.947, 19.459], [-1.912, 11.392, 23.053], [-1.933, 11.272, 18.393], [-2.174, 4.865, 15.825], [-13.126, 0.05, 15.722], [-4.378, 3.274, 15.748], [-2.182, 1.621, 15.787], [-0.001, 0.011, 15.718], [-8.75, 3.296, 15.749], [-6.606, 1.62, 15.804], [-4.378, 0.044, 15.749], [-10.956, 1.619, 15.823], [-8.748, 0.023, 15.749], [-6.523, -1.627, 15.805], [-10.946, -1.625, 15.785], [-2.188, 0.0, 13.607], [-13.126, 1.624, 13.607], [-4.375, 4.872, 13.607], [-2.188, 3.248, 13.607], [0.0, 1.624, 13.607], [-8.751, -1.624, 13.607], [-6.563, 3.248, 13.607], [-4.375, 1.624, 13.607], [-10.938, 3.248, 13.607], [-8.751, 1.624, 13.607], [-6.563, 0.0, 13.607], [-10.938, 0.0, 13.607], [-2.188, 1.624, 11.363], [0.0, 6.496, 11.363], [-4.375, 0.0, 11.363], [-2.188, 4.872, 11.363], [0.0, 3.248, 11.363], [-8.751, 0.0, 11.363], [-6.563, 4.872, 11.363], [-4.375, 3.248, 11.363], [-10.938, -1.624, 11.363], [-8.751, 3.248, 11.363], [-6.563, 1.624, 11.363], [-10.938, 1.624, 11.363], [-2.188, 3.248, 9.13], [-13.126, -1.624, 9.13], [-4.375, 1.624, 9.13], [-2.188, 0.0, 9.13], [-13.126, 1.624, 9.13], [-8.751, 1.624, 9.13], [-6.563, 0.0, 9.13], [-4.375, 4.872, 9.13], [-10.938, 0.0, 9.13], [-8.751, -1.624, 9.13], [-6.563, 3.248, 9.13], [-10.938, 3.248, 9.13], [-2.188, 4.872, 7.0], [-13.126, 0.0, 7.0], [-4.375, 3.248, 7.0], [-2.188, 1.624, 7.0], [0.0, 6.496, 7.0], [-8.751, 3.248, 7.0], [-6.563, 1.624, 7.0], [-4.375, 0.0, 7.0], [-10.938, 1.624, 7.0], [-8.751, 0.0, 7.0], [-6.563, 4.872, 7.0], [-10.938, -1.624, 7.0]]}, "structure_after_dft": {"cell_A": [[-0.0, 6.496, 0.0], [-13.126, -3.248, 0.0], [0.0, 0.0, 30.24]], "symbols": ["Ga", "Ga", "Se", "Se", "Ga", "Ga", "Se", "Se", "Ga", "Ga", "Se", "Se", "Ga", "Ga", "Se", "Se", "Ga", "Ga", "Se", "Se", "Ga", "Ga", "Se", "Se", "Ga", "Ga", "Se", "Se", "Mo", "Mo", "Mo", "Mo", "Mo", "Mo", "Mo", "Mo", "Mo", "Mo", "Mo", "Mo", "Mo", "Mo", "Mo", "Mo", "Mo", "Mo", "Mo", "Mo", "Mo", "Mo", "Mo", "Mo", "Mo", "Mo", "Mo", "Mo", "Mo", "Mo", "Mo", "Mo", "Mo", "Mo", "Mo", "Mo", "Mo", "Mo", "Mo", "Mo", "Mo", "Mo", "Mo", "Mo", "Mo", "Mo", "Mo", "Mo", "Mo", "Mo", "Mo", "Mo", "Mo", "Mo", "Mo", "Mo", "Mo", "Mo", "Mo", "Mo"], "positions_A": [[-11.285, 5.937, 21.922], [-11.262, 5.75, 19.456], [-11.264, 8.125, 23.05], [-11.233, 8.036, 18.348], [-7.566, 5.936, 21.973], [-7.555, 5.912, 19.516], [-7.511, 8.112, 23.105], [-7.466, 8.072, 18.277], [-9.365, 9.209, 21.926], [-9.375, 9.237, 19.457], [-9.42, 11.347, 23.129], [-9.327, 11.334, 17.976], [-3.802, 5.965, 21.929], [-3.773, 5.995, 19.458], [-3.753, 8.101, 23.137], [-3.832, 8.085, 17.956], [-5.605, 9.184, 21.977], [-5.593, 9.155, 19.519], [-5.661, 11.363, 23.103], [-5.684, 11.318, 18.284], [-0.023, 5.972, 21.905], [-0.022, 5.98, 19.436], [-0.023, 8.109, 23.11], [-0.006, 8.108, 17.875], [-1.893, 9.189, 21.924], [-1.894, 8.974, 19.459], [-1.904, 11.377, 23.056], [-1.922, 11.272, 18.351], [-2.186, 4.86, 15.759], [-13.126, 0.005, 15.714], [-4.381, 3.249, 15.73], [-2.182, 1.628, 15.758], [-0.001, 0.043, 15.714], [-8.744, 3.295, 15.74], [-6.582, 1.617, 15.77], [-4.383, 0.047, 15.739], [-10.94, 1.612, 15.759], [-8.747, 0.001, 15.732], [-6.544, -1.632, 15.772], [-10.943, -1.62, 15.759], [-2.188, 0.0, 13.6], [-13.126, 1.624, 13.6], [-4.375, 4.872, 13.6], [-2.188, 3.248, 13.6], [0.0, 1.624, 13.6], [-8.751, -1.624, 13.6], [-6.563, 3.248, 13.6], [-4.375, 1.624, 13.6], [-10.938, 3.248, 13.6], [-8.751, 1.624, 13.6], [-6.563, 0.0, 13.6], [-10.938, 0.0, 13.6], [-2.188, 1.624, 11.379], [0.0, 6.496, 11.379], [-4.375, 0.0, 11.379], [-2.188, 4.872, 11.379], [0.0, 3.248, 11.379], [-8.751, 0.0, 11.379], [-6.563, 4.872, 11.379], [-4.375, 3.248, 11.379], [-10.938, -1.624, 11.379], [-8.751, 3.248, 11.379], [-6.563, 1.624, 11.379], [-10.938, 1.624, 11.379], [-2.188, 3.248, 9.152], [-13.126, -1.624, 9.152], [-4.375, 1.624, 9.152], [-2.188, 0.0, 9.152], [-13.126, 1.624, 9.152], [-8.751, 1.624, 9.152], [-6.563, 0.0, 9.152], [-4.375, 4.872, 9.152], [-10.938, 0.0, 9.152], [-8.751, -1.624, 9.152], [-6.563, 3.248, 9.152], [-10.938, 3.248, 9.152], [-2.188, 4.872, 7.044], [-13.126, 0.0, 7.044], [-4.375, 3.248, 7.044], [-2.188, 1.624, 7.044], [0.0, 6.496, 7.044], [-8.751, 3.248, 7.044], [-6.563, 1.624, 7.044], [-4.375, 0.0, 7.044], [-10.938, 1.624, 7.044], [-8.751, 0.0, 7.044], [-6.563, 4.872, 7.044], [-10.938, -1.624, 7.044]]}}], "notes_on_the_results": {"notes": ["in the first cell, the atoms of the sheet's lowest plane lie from 2.11 to 2.61 Å over the contact's top plane, and the barriers are means over places that differ by up to 0.19 eV", "the sheet is chemically bound, by over 1 J/m², so mixed states may lie in its gap, and the barriers only say where the free sheet's edges would lie"]}, "run_times": ["starting structure from the learned potential PET-MAD, 2 runs (76 to 88 atoms): 47 to 53 s each on 16 vCPUs (Intel Xeon).", "r²SCAN+rVV10 relaxation in our DFT code, 2 runs (76 to 88 atoms): 390 to 452 s each on 16 vCPUs (AMD EPYC).", "r²SCAN+rVV10 single point in our DFT code, 2 runs (76 to 88 atoms): 131 to 190 s each on 60 vCPUs (AMD EPYC).", "r²SCAN+rVV10 single points on the whole and its two parts in our DFT code, 2 runs (76 to 88 atoms): 243 to 311 s each on 16 vCPUs (AMD EPYC)."]}